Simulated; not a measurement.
{"formula": "Tl3InF6", "space_group": "Fm-3m", "property": "band gap", "method": {"name": "HSE06, without phonons or spin–orbit coupling, but for the values that name the coupling", "program": "dft", "known_error": "In our tests on ten halides of Tl or Pb, HSE06 without spin–orbit coupling missed the measured gap by 0.3 eV on average, either way."}, "notes": ["The change that spin–orbit coupling makes to the gap is from HSE06 made self-consistent with it.", "In our tests on five halides of Tl or Pb, HSE06's gap with the coupling was 0.4 to 1.0 eV narrower than the measured one."], "structure": {"cell": {"a": 9.303}, "sites": [["Tl", "4a", 0, 0, 0], ["Tl", "8c", 0.25, 0.25, 0.25], ["In", "4b", 0.5, 0.5, 0.5], ["F", "24e", 0.2776, 0, 0]], "relaxed_in": "r²SCAN", "starting_structure": "a calculated one from the Materials Cloud three-dimensional crystals database, as copied in the data set Massive Atomic Diversity"}, "values": {"band_gap_eV": 3.66, "gap_type": "indirect, but nearly direct", "valence_top_at": "X", "conduction_bottom_at": "W", "least_direct_gap_eV": 3.68, "least_direct_gap_at": "W", "band_gap_with_spin_orbit_eV": 3.43, "least_direct_gap_with_spin_orbit_eV": 3.46}, "ground_state": {"method": "r²SCAN", "program": "dft", "energy_above_hull_meV_per_atom": 54, "band_gap_eV": 2.99, "band_gap_with_spin_orbit_eV": 2.74, "magnetic_order": "none"}, "notes_on_the_results": {"notes": ["The remaining notes are on the crystal's structure and ground state.", "Another structure of this formula, one from Alexandria in space group P2_1/c, lies 54 meV per atom below the crystal."]}, "run_times": {"this_property": ["HSE06 single point (10 atoms, 4×4×4 k-mesh): 10 s on 16 vCPUs (AMD EPYC).", "HSE06 single point with band energies (10 atoms, 16 k-points, bands at 1 k-point): 8 s on 16 vCPUs (AMD EPYC).", "HSE06+SOC single point with band energies (10 atoms, 16 k-points, bands at 1 k-point): 40 s on 16 vCPUs (AMD EPYC).", "Together these used 15 vCPU-minutes."]}}